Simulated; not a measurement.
{"formula": "Cu2HgSiTe2Se2", "space_group": "C2", "property": "lattice thermal conductivity", "of": {"temperature_K": 300}, "method": {"name": "the phonons' Boltzmann equation with three-phonon, four-phonon and isotope scattering, and wave-like tunnelling between branches, on forces from r²SCAN+rVV10", "program": "The DFT code, phono3py 4.13 and FourPhonon 1.3, with our own scripts for the force constants", "known_error": "In our test of r²SCAN near 300 K on 44 crystals that are bonded in three dimensions, it lay typically 13% above single crystals' measured values and 50% above polycrystals', and one in ten was off by a factor of 2."}, "notes": ["Te and Se are ordered here on sites with like surroundings, over which a real sample may mix them at random. The conductivity is the ordered model's. Scattering by disorder is left out, so the disordered alloy's may be several times lower, above all where it mixes unlike masses.", "The conductivity is a mean over directions, for the perfect lattice as it is at 0 K, whether or not that survives to this temperature.", "The force constants were fitted to the forces in 178 randomly displaced supercells, without the long-range forces of Born charges, for which the crystal's gap in r²SCAN+rVV10 is too narrow.", "The strongest bonds set the cubic forces' share, which says little of a loosely held atom.", "The carriers' medians are weighted by the heat that each mode carries, and that of the free path needn't be the product of the other two. These medians follow whichever modes still carry the heat, so more scattering can raise them.", "Branches are counted from the lowest at each wavevector.", "The phonons' mesh has 1,430 wavevectors, and a listed mode's share of the heat is that of all its equivalent wavevectors together. The modes nearest Γ also stand for the longer waves that the mesh misses, so their shares, and those of the lowest frequencies, depend on the mesh. The four-phonon rates are sampled at random, so the lifetime and share of a mode that is scattered mostly that way can be far off.", "Tunnelling between branches is in the conductivity, and is left out of the shares of the heat and of the medians.", "The grains' walls are taken to scatter every phonon. The values by axis within one grain have the bulk crystal's tunnelling.", "Wavevectors q are in the reciprocal axes of the conventional cell.", "The values leave out spin–orbit coupling.", "The remaining notes are on the crystal's structure and ground state.", "r²SCAN+rVV10 puts Cu's and Ag's filled d levels too high, so such a compound's gap is typically 0.6 to 1.1 eV too narrow, and can close."], "structure": {"cell": {"a": 12.661, "b": 5.932, "c": 5.909, "beta": 116.7}, "sites": [["Cu", "4c", 0.2499, 0, 0.2774], ["Hg", "2a", 0, 0.507, 0], ["Si", "2b", 0, 0.0332, 0.5], ["Te", "4c", 0.1391, 0.7859, 0.8607], ["Se", "4c", 0.1297, 0.2366, 0.4011]], "relaxed_in": "r²SCAN+rVV10", "starting_structure": "a calculated one from the Open Quantum Materials Database"}, "values": {"conductivity_W_per_m_K": 1.5, "conductivity_by_axis_W_per_m_K": {"a": 1.4, "b": 1.6, "c": 1.7}, "principal_conductivities_W_per_m_K": [1.2, 1.6, 1.8], "isotopically_pure_conductivity_W_per_m_K": 1.5, "conductivity_in_100_nm_grains_W_per_m_K": 0.94, "conductivity_by_axis_within_one_100_nm_grain_W_per_m_K": {"a": 0.84, "b": 1.0, "c": 1.0}, "frequency_below_which_heat_is_carried_in_100_nm_grains_cm-1": {"50%": 38, "90%": 97}, "percent_of_heat_by_the_lowest_three_branches_in_100_nm_grains": 51, "lattice_thermal_diffusivity_mm2_per_s": 0.97, "isochoric_heat_capacity_MJ_per_m3_K": 1.58, "heat_carriers": {"median_free_path_nm": 60, "median_speed_km_per_s": 1.7, "median_lifetime_ps": 34, "percent_of_heat_capacity_that_carries_half_the_heat": 0.35}, "frequency_below_which_heat_is_carried_cm-1": {"50%": 21, "90%": 76}, "percent_of_heat_by_frequency_cm-1": {"0 to 10": 7, "10 to 20": 37, "20 to 30": 20, "30 to 40": 6, "40 to 50": 8, "50 to 60": 6, "60 to 70": 3, "70 to 80": 4, "80 to 90": 1, "90 to 100": 3, "over 100": 5}, "percent_of_heat_by_branch": {"1": 34, "2": 23, "3": 13, "4": 7, "5": 7, "6": 2, "7 to 24": 14}, "modes_that_carry_the_most_heat": [{"branch": 1, "at": "q = (0, 0, 1/13)", "equivalent_wavevectors": 2, "frequency_cm-1": 8, "speed_km_per_s": 2.1, "lifetime_ps": 320, "percent_of_heat": 4.8}, {"branch": 1, "at": "q = (0, 1/11, 0)", "equivalent_wavevectors": 2, "frequency_cm-1": 11, "speed_km_per_s": 2.2, "lifetime_ps": 230, "percent_of_heat": 4.2}, {"branch": 3, "at": "q = (1/5, 0, 0)", "equivalent_wavevectors": 2, "frequency_cm-1": 20, "speed_km_per_s": 3.2, "lifetime_ps": 74, "percent_of_heat": 2.9}, {"branch": 2, "at": "q = (0, 1/11, 1/13)", "equivalent_wavevectors": 4, "frequency_cm-1": 14, "speed_km_per_s": 2.1, "lifetime_ps": 100, "percent_of_heat": 2.8}, {"branch": 3, "at": "q = (1/5, 0, −1/13)", "equivalent_wavevectors": 2, "frequency_cm-1": 22, "speed_km_per_s": 3.5, "lifetime_ps": 47, "percent_of_heat": 2.2}, {"branch": 1, "at": "q = (1/5, 0, −1/13)", "equivalent_wavevectors": 2, "frequency_cm-1": 7, "speed_km_per_s": 1.5, "lifetime_ps": 250, "percent_of_heat": 2.2}, {"branch": 3, "at": "q = (0, 0, 1/13)", "equivalent_wavevectors": 2, "frequency_cm-1": 18, "speed_km_per_s": 3.5, "lifetime_ps": 50, "percent_of_heat": 2.0}, {"branch": 1, "at": "q = (1/5, 1/11, −1/13)", "equivalent_wavevectors": 4, "frequency_cm-1": 13, "speed_km_per_s": 1.6, "lifetime_ps": 110, "percent_of_heat": 2.0}], "heat_capacity_weighted_anharmonic_linewidth_percent_of_frequency": 3.2, "cubic_forces_at_classical_thermal_displacements_percent_of_harmonic": 23, "four_phonon_percent_of_heat_carrying_phonons_scattering": 23, "tunnelling_percent_of_conductivity": 6}, "ground_state": {"method": "r²SCAN+rVV10", "program": "dft", "energy_above_hull_meV_per_atom": 31, "magnetic_order": "none"}, "notes_on_the_results": {"notes": ["The direction of the lowest principal value lies 15° from the normal to b and c.", "The conductivity would be 33% higher without four-phonon scattering, and 1% lower in the relaxation-time approximation.", "Our own correction for the longest sound waves, which phono3py's mesh samples poorly, gives 15% of the conductivity.", "Tunnelling isn't calculated again for the mean values without four-phonon scattering, with one isotope of each element and in grains, but is held at 0.09 W/(m K).", "By the fitted force constants, the lowest optical mode at Γ is 33 cm⁻¹, with 49% of its kinetic energy on Hg, 21% on Te, 19% on Cu and 10% on Se; and the lowest mode of the waves that double the cell, at the zone-boundary point q = (1, 0, 0), is 29 cm⁻¹, with 73% of its kinetic energy on Hg, 11% on Te and 11% on Se. Under 40 cm⁻¹ the fit can be off by tens of cm⁻¹, and can hide a weak instability.", "A separate calculation of its harmonic spectrum, by frozen waves, found no imaginary mode at its own wavevectors."]}, "run_times": {"this_property": ["Drawing of randomly displaced supercells: 1 s on 4 vCPUs (AMD EPYC).", "r²SCAN+rVV10 single point, 182 runs: from 17 s (24 atoms, 36 k-points) to 2.0 min (40 atoms, 3×3×3 k-mesh) on 16 vCPUs, summing to 1.8 h.", "phono3py and FourPhonon, phonon Boltzmann transport with three-phonon scattering and randomly sampled four-phonon processes, after a fit of force constants to given forces (8 atoms, 1,430 three-phonon q-points): 5.1 min on 16 vCPUs (Intel Xeon).", "Together these used 31 vCPU-hours."]}}